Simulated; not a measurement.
{"formula": "Y5Rh2O12", "space_group": "C2/m", "property": "relaxed structure and formation energy", "method": {"name": "r²SCAN", "program": "dft", "known_error": "On oxides and halides in our tests, it missed measured formation enthalpies by 0.07 eV per atom and volumes by 1% on average. Its competing phases and elements may have used any of our builds. Put on one zero, their energies agreed within 0.13 meV per atom in nine of ten, but about one magnetic run in fifty ended in another state."}, "notes": ["A learned potential took the relaxation's first steps, and DFT finished it. No distortion of lower symmetry was looked for, except any that an order of spins or orbitals brings, so the crystal may be unstable against one.", "The hull is built from a list of measured and predicted phases of these elements, in the same method. Most of those were relaxed by a learned potential and then loosely by DFT, which in a few left the potential's cell as it was.", "In our tests the cohesive energies of 22 transition metals missed by 0.4 eV per atom on average, and a compound carries its elements' errors in proportion.", "A label such as Y1 counts that element's sites, in the structure's order.", "The formation energy is relative to hcp Y (ferromagnetic in r²SCAN, unlike the real metal; the moments lower that metal by about 40 meV per Y atom), fcc Rh and O₂ molecules.", "Our list of phases has no other structure of this formula, so none was compared.", "Without a U, r²SCAN can turn an insulating oxide or halide with moments into a metal.", "The calculation leaves out spin–orbit coupling, which is strong on Rh, and can change or remove the moments, and with them the order and any gap.", "r²SCAN can give a metal moments that are too large, or that the real one lacks, and can choose the wrong order."], "caution": "Some of these results are doubtful; see the notes after them.", "structure": {"cell": {"a": 12.276, "b": 5.868, "c": 7.223, "beta": 107.23}, "sites": [["Y", "2a", 0, 0, 0], ["Y", "4i", 0.3027, 0, 0.1399], ["Y", "4i", 0.309, 0, 0.6703], ["Rh", "4h", 0, 0.2463, 0.5], ["O", "4i", 0.0002, 0, 0.681], ["O", "4i", 0.4997, 0, 0.312], ["O", "8j", 0.1524, 0.2492, 0.0741], ["O", "8j", 0.1648, 0.2638, 0.5832]], "relaxed_in": "r²SCAN", "before_relaxation": {"source": "a calculated one from the Alexandria database", "space_group": "C2/m", "cell": {"a": 12.385, "b": 5.944, "c": 7.3, "beta": 107.24}, "sites": [["Y", "2a", 0, 0, 0], ["Y", "4i", 0.3023, 0, 0.1397], ["Y", "4i", 0.3092, 0, 0.6707], ["Rh", "4h", 0, 0.2465, 0.5], ["O", "4i", 0.0002, 0, 0.6822], ["O", "4i", 0.4997, 0, 0.3108], ["O", "8j", 0.1523, 0.2493, 0.0737], ["O", "8j", 0.166, 0.2647, 0.5843]]}}, "values": {"formation_energy_eV_per_atom": -2.874, "energy_above_hull_meV_per_atom": 0, "cohesive_energy_eV_per_atom": 6.32, "band_gap_eV": 0.0, "states_at_fermi_level_per_eV_per_atom": 0.25, "unenhanced_sommerfeld_coefficient_mJ_per_K2_per_mol_of_atoms": 0.6, "density_g_per_cm3": 5.63, "volume_Å3_per_atom": 13.08, "magnetic_order": "ferromagnetic", "kind_of_order_is_decided_in_this_method": false, "net_moment_μB_per_formula_unit": 3.0, "dimensions_of_bonding": 3, "is_polar": false, "nearest_neighbours_Å": {"Rh–O": 1.93, "Y–O": 2.29}, "neighbours": {"Y1": "6 O (2 at 2.30 and 4 at 2.31 Å) [YO₆ octahedron, angles 79 to 101°]", "Y2 and Y3": "7 O at 2.29 to 2.39 Å", "Rh": "6 O (2 at 1.93, 2 at 1.95 and 2 at 2.01 Å) [RhO₆ octahedron, angles 84 to 96°]", "O1": "2 Rh at 1.95 Å (96° apart) and 1 Y at 2.30 Å", "O2": "2 Rh at 2.01 Å (95° apart) and 2 Y at 2.31 and 2.37 Å", "O3": "4 Y at 2.29 to 2.32 Å", "O4": "1 Rh at 1.93 Å and 3 Y (1 at 2.30, 1 at 2.37 and 1 at 2.39 Å)"}, "shortest_distances_of_other_pairs_Å": {"Rh–Rh": 2.89, "Y–Rh": 3.31, "Y–Y": 3.42}, "lowest_mixture_of_other_formulas": [{"formula": "Y2Rh2O7", "space_group": "Fd-3m", "share_of_atoms": 0.579, "formation_energy_eV_per_atom": -2.32, "structure_is_by_analogy": true}, {"formula": "Y2O3", "space_group": "Ia-3", "share_of_atoms": 0.395, "formation_energy_eV_per_atom": -3.871, "structure_is_from": "the Materials Project"}, {"formula": "O2", "space_group": "C2/m", "share_of_atoms": 0.026, "formation_energy_eV_per_atom": -0.028, "structure_is_from": "the Materials Project"}], "energy_above_that_mixture_meV_per_atom": -1}, "notes_on_the_results": {"notes": ["The states at the Fermi level are averaged over about 0.1 eV. Its bands overlap so little that this average may be what gives it most of them, so they and the Sommerfeld coefficient are only rough.", "Through its 6 O, Y1 shares edges with 2 Y, and corners with 8 Y (Y–O–Y 123 to 126°) and 4 Rh. Through its 7 O, Y2 shares edges with 7 Y and 2 Rh, and corners with 3 Y. Through its 7 O, Y3 shares edges with 6 Y and 2 Rh, and corners with 3 Y and 2 Rh. Through its 6 O, Rh shares edges with 4 Y and 2 Rh, and corners with 4 Y.", "The relaxed crystal is itself among the listed phases, one from Alexandria.", "The magnetic order is undecided, since the lowest states are too close to rank with confidence.", "It has no gap, as the valence and conduction bands overlap, by at least 0.16 eV."]}, "run_times": {"relaxation_and_ground_state": ["The learned potential PET-MAD, first guess at the structure, which DFT may not use (19 atoms): 10 s on 4 vCPUs (Intel Xeon).", "r²SCAN single point, 2 runs (19 atoms): 14 s (120 k-points, light settings) and 22 s (48 k-points, spin-polarised) on 4 vCPUs (AMD EPYC).", "r²SCAN single point, 20 runs (spin-polarised): from 10 s (19 atoms, 120 k-points, light settings) to 84 s (38 atoms, 200 k-points) on 16 vCPUs (AMD EPYC), summing to 10 min.", "r²SCAN relaxation, 2 runs (spin-polarised, 5 steps): 30 s (19 atoms, 180 k-points) and 94 s (38 atoms, 90 k-points) on 16 vCPUs (AMD EPYC).", "r²SCAN single point with band energies, 3 runs (19 atoms, 400 k-points, spin-polarised): from 32 s (bands at 42 k-points) to 59 s (bands at 283 k-points) on 16 vCPUs (AMD EPYC), summing to 2.2 min.", "Together these used 3.9 vCPU-hours."]}}